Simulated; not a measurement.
{"material": "BaTiO₃/PbHf₀.₇₅Sn₀.₂₅O₃ on BiScO₃(001)", "family": "junctions of perovskite oxides", "design": {"substrate": "BiScO3", "face": "001", "first": "BaTiO3", "second": "PbHf0.75Sn0.25O3"}, "junction": "BaTiO₃/PbHf₀.₇₅Sn₀.₂₅O₃ on BiScO₃(001)", "structure": "perovskite", "substrate": "BiScO₃", "face": "(001)", "method": {"program": "dft", "version": "0.2.0 for most permittivities and relaxations of superlattices", "settings": "PAW at 520 eV. Each layer is relaxed in r²SCAN as a strained bulk crystal. Its band edges are those of a dielectric-dependent hybrid, which is PBE0 with its share of exact exchange set once to the inverse of the layer's electronic permittivity in r²SCAN. r²SCAN adds the shifts from a finer k-mesh and from spin–orbit coupling. The potentials at the atoms of an r²SCAN superlattice line up the two layers, whose middles are held while the interfaces relax, and the barriers are the mean of its two interfaces'."}, "check_against_measurements": {"summary": "The barrier for holes was compared with five measured junctions (Schafranek et al., 2011; Treske et al., 2015; Baniecki et al., 2017; Kim et al., 2019; Hoffmann et al., 2026), which are too few for a verdict. Two of the five are photoemission values that their authors think 0.3 and 0.4 eV too small, and two more junctions were left out since laboratories disagree. Its mean error was 0.58 eV in a value, more than the measured values' mean size of 0.34 eV, and 0.43 eV in a change between two junctions, which beats predicting no change (0.73 eV) only through one of the five. Two barriers calculated as 1.1 eV were measured as 0.16 and 0.30 eV, and one calculated as −0.54 eV as 0.15 eV. HSE06, which hadn't been chosen beforehand, did better on the same five, with 0.37 eV in a value and 0.16 eV in a change. The barrier for electrons did worse than predicting no change, with a mean error of 1.2 eV on six junctions, whose values were derived from valence offsets and gaps, or from tunnelling fits that their authors call underestimates (Kim et al., 2017 and 2019; Cho et al., 2021). Alloys and the gaps are unchecked.", "properties": {"barrier for holes": {"bar": "missed, with too few cases, an error in a change of 0.43 eV, against a bar of 0.35 and 0.73 for predicting no change, and an error in a value of 0.58 eV, against a bar of 0.17", "least_change_taken_as_resolved": "0.75 eV"}}, "failed": {"barrier for electrons": "an error in a change of 0.83 eV, against a bar of 0.13 and 0.27 for predicting no change"}}, "warnings": "An alloy is one small ordered cell, the interfaces are undoped, and the atoms don't vibrate. Whether a layer could be grown, or would relax its strain, separate or take another structure, is untested. Each bulk layer keeps a centre of inversion, so a ferroelectric is calculated unpolarised. The superlattice's free planes can polarise. In five junctions with a titanate, barring their moves in the plane changed the r²SCAN line-up by up to 0.05 eV. Relaxed in the DFT code's r²SCAN, eleven alloys' lattice constants lay from 0.1% below to 0.8% above the interpolated ones, so an alloy's strains can be out by that much. Two B cations in equal amounts are in rock-salt order, whose gap may be far from a random alloy's. The layers share an AO plane at one interface and a BO₂ plane at the other, and the barriers are the mean of the two. Those planes leave no charge even where the cations' valences differ, so any electron gas is left out.", "definitions": "The barrier for electrons is the second layer's conduction edge less the first's, and that for holes is the first's valence edge less the second's. Of the four methods, the last is the result, and the only one that the check against measurements speaks of. The substrate only sets the lattice in the plane. Strain is positive under tension, against a lattice that in an alloy is interpolated linearly between calculated ones.", "barriers_from_the_first_layer_into_the_second_eV": {"r²SCAN": {"electrons": 0.869, "holes": -0.3}, "HSE06": {"electrons": 0.647, "holes": -0.557}, "dielectric-dependent hybrid": {"electrons": 0.705, "holes": -0.437}, "that hybrid with spin–orbit coupling": {"electrons": 0.376, "holes": -0.423}}, "calculated_alignment": "staggered (type II)", "layers": [{"material": "BaTiO₃", "is_an_ordered_model_of_an_alloy": false, "strains_along_the_cell_vectors_in_the_plane_percent": [0.85, 0.85], "principal_strains_in_the_plane_percent": [0.85, 0.85], "strain_along_the_growth_percent": -0.6, "mean_bonds_A": {"Ti–O": 2.004}, "mean_B_O_B_angles_degrees": {"in the plane": 180.0, "across the plane": 180.0}, "electronic_permittivity_r2scan": 6.06, "share_of_exact_exchange": 0.165, "orbitals_of_the_edges_r2scan": {"valence": {"O 2p": 1.0}, "conduction": {"Ti 3d": 1.0}}, "gap_eV": {"r²SCAN": 2.116, "HSE06": 3.167, "dielectric-dependent hybrid": 3.149, "that hybrid with spin–orbit coupling": 3.139}, "structure_before_relaxing_A": {"symbols": ["O", "O", "O", "O", "O", "O", "O", "O", "O", "O", "O", "O", "Ti", "Ti", "Ti", "Ti", "Ba", "Ba", "Ba", "Ba"], "cell": [[5.697, 0.0, 0.0], [0.0, 5.697, 0.0], [0.0, 0.0, 7.94755]], "positions": [[1.281825, 1.566675, -0.198711], [4.130325, 1.281825, 0.198711], [1.566675, 4.415175, -0.198711], [4.415175, 4.130325, 0.198711], [0.284818, 0.0, 1.986888], [2.563682, 2.8485, 1.986888], [1.281825, 1.566675, 4.172486], [4.130325, 1.281825, 3.775064], [1.566675, 4.415175, 4.172486], [4.415175, 4.130325, 3.775064], [-0.284818, 0.0, 5.960663], [3.133318, 2.8485, 5.960663], [0.0, 0.0, 0.0], [2.8485, 2.8485, 0.0], [0.0, 0.0, 3.973775], [2.8485, 2.8485, 3.973775], [2.8485, 0.0, 1.986888], [0.0, 2.8485, 1.986888], [2.8485, 0.0, 5.960663], [0.0, 2.8485, 5.960663]]}, "structure_after_relaxing_A": {"symbols": ["O", "O", "O", "O", "O", "O", "O", "O", "O", "O", "O", "O", "Ti", "Ti", "Ti", "Ti", "Ba", "Ba", "Ba", "Ba"], "cell": [[5.697, 0.0, 0.0], [0.0, 5.697, 0.0], [0.0, 0.0, 7.939853]], "positions": [[1.424232, 1.424268, 7.939774], [4.272732, 1.424232, 7.9e-05], [1.424268, 4.272768, 7.939774], [4.272768, 4.272732, 7.9e-05], [0.000102, -1e-06, 1.984963], [2.848398, 2.848499, 1.984963], [1.424232, 1.424268, 3.970005], [4.272732, 1.424232, 3.969848], [1.424268, 4.272768, 3.970005], [4.272768, 4.272732, 3.969848], [5.696898, 1e-06, 5.95489], [2.848602, 2.848501, 5.95489], [0.0, 0.0, 0.0], [2.8485, 2.8485, 0.0], [0.0, 0.0, 3.969927], [2.8485, 2.8485, 3.969927], [2.848496, 3.5e-05, 1.984963], [4e-06, 2.848535, 1.984963], [2.848504, -3.5e-05, 5.95489], [-4e-06, 2.848465, 5.95489]]}}, {"material": "PbHf₀.₇₅Sn₀.₂₅O₃", "is_an_ordered_model_of_an_alloy": true, "strains_along_the_cell_vectors_in_the_plane_percent": [-1.78, -1.78], "principal_strains_in_the_plane_percent": [-1.78, -1.78], "strain_along_the_growth_percent": 1.86, "mean_bonds_A": {"Hf–O": 2.076, "Sn–O": 2.058}, "mean_B_O_B_angles_degrees": {"in the plane": 157.4, "across the plane": 165.9}, "electronic_permittivity_r2scan": 5.7, "share_of_exact_exchange": 0.175, "orbitals_of_the_edges_r2scan": {"valence": {"O 2p": 0.744, "Pb 6s": 0.242, "Pb 6p": 0.007}, "conduction": {"O 2s": 0.15, "O 2p": 0.042, "Hf 5s": 0.007, "Hf 5d": 0.04, "Pb 6p": 0.758}}, "gap_eV": {"r²SCAN": 2.686, "HSE06": 3.257, "dielectric-dependent hybrid": 3.416, "that hybrid with spin–orbit coupling": 3.091}, "structure_before_relaxing_A": {"symbols": ["O", "O", "O", "O", "O", "O", "O", "O", "O", "O", "O", "O", "Hf", "Hf", "Hf", "Sn", "Pb", "Pb", "Pb", "Pb"], "cell": [[5.697, 0.0, 0.0], [0.0, 5.697, 0.0], [0.0, 0.0, 8.290655]], "positions": [[1.281825, 1.566675, -0.207277], [4.130325, 1.281825, 0.207277], [1.566675, 4.415175, -0.207277], [4.415175, 4.130325, 0.207277], [0.284835, 0.0, 2.072664], [2.563665, 2.8485, 2.072664], [1.566675, 1.281825, 4.352605], [4.415175, 1.566675, 3.93805], [1.281825, 4.130325, 4.352605], [4.130325, 4.415175, 3.93805], [-0.284835, 0.0, 6.217991], [3.133335, 2.8485, 6.217991], [0.0, 0.0, 0.0], [2.8485, 2.8485, 0.0], [0.0, 0.0, 4.145327], [2.8485, 2.8485, 4.145327], [2.8485, 0.0, 2.072664], [0.0, 2.8485, 2.072664], [2.8485, 0.0, 6.217991], [0.0, 2.8485, 6.217991]]}, "structure_after_relaxing_A": {"symbols": ["O", "O", "O", "O", "O", "O", "O", "O", "O", "O", "O", "O", "Hf", "Hf", "Hf", "Sn", "Pb", "Pb", "Pb", "Pb"], "cell": [[5.697, 0.0, 0.0], [0.0, 5.697, 0.0], [-0.036795, -0.035995, 8.354675]], "positions": [[1.079756, 1.696558, 8.352619], [3.980747, 1.13344, 0.190048], [1.679457, 4.527566, 8.164627], [4.580449, 3.964447, 0.002055], [0.166891, -0.184511, 2.087275], [2.647924, 3.026739, 2.090946], [1.65831, 1.170245, 4.176651], [4.473179, 1.639305, 3.974291], [1.187026, 4.0217, 4.380384], [4.001895, 4.49076, 4.178024], [5.493313, 0.148516, 6.2674], [3.01228, 2.634266, 6.263728], [0.0, 0.0, 0.0], [2.8485, 2.8485, 0.0], [-0.018398, -0.017997, 4.177337], [2.830102, 2.830503, 4.177337], [2.792592, -0.059246, 2.129538], [0.049302, 2.891258, 2.066585], [2.867613, 0.023252, 6.225137], [-0.086097, 2.769748, 6.28809]]}}], "superlattice": {"thicknesses_A": {"BaTiO₃": 21.8, "PbHf₀.₇₅Sn₀.₂₅O₃": 27.2}, "atoms_held": [1, 3, 6, 8, 11, 14, 17, 20, 23, 26, 29, 31, 34, 36, 39, 42, 45, 48, 51, 53, 56, 59, 63, 66, 70, 73, 76, 79, 82, 85, 89, 92, 95, 98, 102, 105, 108, 111, 115, 118], "structure_before_relaxing_A": {"symbols": ["O", "O", "O", "O", "O", "O", "O", "O", "O", "O", "O", "O", "O", "O", "O", "O", "O", "O", "O", "O", "O", "O", "O", "O", "O", "O", "O", "O", "O", "O", "O", "O", "O", "Ti", "Ti", "Ti", "Ti", "Ti", "Ti", "Ti", "Ti", "Ti", "Ti", "Ti", "Ba", "Ba", "Ba", "Ba", "Ba", "Ba", "Ba", "Ba", "Ba", "Ba", "Ba", "O", "O", "O", "O", "O", "O", "O", "O", "O", "O", "O", "O", "O", "O", "O", "O", "O", "O", "O", "O", "O", "O", "O", "O", "O", "O", "O", "O", "O", "O", "O", "O", "O", "O", "O", "O", "O", "O", "O", "Hf", "Hf", "Hf", "Hf", "Hf", "Hf", "Hf", "Hf", "Hf", "Hf", "Sn", "Sn", "Sn", "Pb", "Pb", "Pb", "Pb", "Pb", "Pb", "Pb", "Pb", "Pb", "Pb", "Pb", "Pb", "Pb"], "cell": [[5.697, 0.0, 0.0], [0.0, 5.697, 0.0], [-0.119584, -0.116984, 48.98729]], "positions": [[1.304648, 1.307284, 48.98721], [1.424232, 1.424268, 7.939774], [1.424232, 1.424268, 15.879627], [4.272732, 1.424232, 7.939932], [4.272732, 1.424232, 15.879785], [1.304684, 4.155784, 48.98721], [1.424268, 4.272768, 7.939774], [1.424268, 4.272768, 15.879627], [4.272768, 4.272732, 7.939932], [4.272768, 4.272732, 15.879785], [0.000102, -1e-06, 1.984963], [0.000102, -1e-06, 9.924816], [0.000102, -1e-06, 17.864669], [2.848398, 2.848499, 1.984963], [2.848398, 2.848499, 9.924816], [2.848398, 2.848499, 17.864669], [1.424232, 1.424268, 3.970005], [1.424232, 1.424268, 11.909858], [1.424232, 1.424268, 19.849711], [4.272732, 1.424232, 3.969848], [4.272732, 1.424232, 11.909701], [4.272732, 1.424232, 19.849554], [1.424268, 4.272768, 3.970005], [1.424268, 4.272768, 11.909858], [1.424268, 4.272768, 19.849711], [4.272768, 4.272732, 3.969848], [4.272768, 4.272732, 11.909701], [4.272768, 4.272732, 19.849554], [-0.000102, 1e-06, 5.95489], [-0.000102, 1e-06, 13.894743], [2.848602, 2.848501, 5.95489], [2.848602, 2.848501, 13.894743], [2.848602, 2.848501, 21.834596], [0.0, 0.0, -0.0], [0.0, 0.0, 7.939853], [0.0, 0.0, 15.879706], [2.8485, 2.8485, 7.939853], [2.8485, 2.8485, 15.879706], [0.0, 0.0, 3.969927], [0.0, 0.0, 11.90978], [0.0, 0.0, 19.849633], [2.8485, 2.8485, 3.969927], [2.8485, 2.8485, 11.90978], [2.8485, 2.8485, 19.849633], [2.848496, 3.5e-05, 1.984963], [2.848496, 3.5e-05, 9.924816], [2.848496, 3.5e-05, 17.864669], [4e-06, 2.848535, 1.984963], [4e-06, 2.848535, 9.924816], [4e-06, 2.848535, 17.864669], [2.848504, -3.5e-05, 5.95489], [2.848504, -3.5e-05, 13.894743], [-4e-06, 2.848465, 5.95489], [-4e-06, 2.848465, 13.894743], [-4e-06, 2.848465, 21.834596], [1.107352, 1.723554, 23.921209], [1.070557, 1.687559, 32.275884], [1.033762, 1.651564, 40.630559], [3.971548, 1.124441, 24.113313], [3.934753, 1.088446, 32.467988], [3.897958, 1.052451, 40.822663], [3.980747, 1.13344, 0.190048], [1.707053, 4.554562, 23.733217], [1.670258, 4.518567, 32.087892], [1.633463, 4.482572, 40.442567], [4.57125, 3.955448, 23.92532], [4.534455, 3.919453, 32.279995], [4.49766, 3.883458, 40.63467], [4.580449, 3.964447, 0.002055], [0.157692, 5.50349, 26.01054], [0.120897, 5.467495, 34.365215], [0.084102, 5.4315, 42.71989], [2.638725, 3.01774, 26.014211], [2.60193, 2.981745, 34.368886], [2.565135, 2.94575, 42.723561], [1.649111, 1.161246, 28.099916], [1.612316, 1.125251, 36.454591], [1.575521, 1.089256, 44.809266], [4.46398, 1.630306, 27.897556], [4.427185, 1.594311, 36.252231], [4.39039, 1.558316, 44.606906], [1.177827, 4.012701, 28.303649], [1.141032, 3.976706, 36.658324], [1.104237, 3.940711, 45.012999], [3.992696, 4.481761, 28.101289], [3.955901, 4.445766, 36.455964], [3.919106, 4.409771, 44.810639], [5.520909, 0.175512, 21.83599], [5.484114, 0.139517, 30.190665], [5.447319, 0.103522, 38.54534], [5.410524, 0.067527, 46.900015], [3.003081, 2.625267, 30.186993], [2.966286, 2.589272, 38.541668], [2.929491, 2.553277, 46.896343], [-0.009199, -0.008999, 23.923265], [-0.045994, -0.044994, 32.27794], [-0.082789, -0.080989, 40.632615], [2.839301, 2.839501, 23.923265], [2.802506, 2.803506, 32.27794], [2.765711, 2.767511, 40.632615], [2.8485, 2.8485, 0.0], [-0.027597, -0.026996, 28.100602], [-0.064392, -0.062991, 36.455277], [-0.101187, -0.098986, 44.809952], [2.820903, 2.821504, 28.100602], [2.784108, 2.785509, 36.455277], [2.747313, 2.749514, 44.809952], [2.783393, 5.628755, 26.052803], [2.746598, 5.59276, 34.407478], [2.709803, 5.556765, 42.762153], [0.040103, 2.882259, 25.98985], [0.003308, 2.846264, 34.344525], [-0.033487, 2.810269, 42.6992], [2.895209, 0.050248, 21.793727], [2.858414, 0.014253, 30.148402], [2.821619, -0.021742, 38.503077], [2.784824, -0.057737, 46.857752], [5.601704, 2.760749, 30.211355], [5.564909, 2.724754, 38.56603], [5.528114, 2.688759, 46.920705]]}, "structure_after_relaxing_A": {"symbols": ["O", "O", "O", "O", "O", "O", "O", "O", "O", "O", "O", "O", "O", "O", "O", "O", "O", "O", "O", "O", "O", "O", "O", "O", "O", "O", "O", "O", "O", "O", "O", "O", "O", "Ti", "Ti", "Ti", "Ti", "Ti", "Ti", "Ti", "Ti", "Ti", "Ti", "Ti", "Ba", "Ba", "Ba", "Ba", "Ba", "Ba", "Ba", "Ba", "Ba", "Ba", "Ba", "O", "O", "O", "O", "O", "O", "O", "O", "O", "O", "O", "O", "O", "O", "O", "O", "O", "O", "O", "O", "O", "O", "O", "O", "O", "O", "O", "O", "O", "O", "O", "O", "O", "O", "O", "O", "O", "O", "O", "Hf", "Hf", "Hf", "Hf", "Hf", "Hf", "Hf", "Hf", "Hf", "Hf", "Sn", "Sn", "Sn", "Pb", "Pb", "Pb", "Pb", "Pb", "Pb", "Pb", "Pb", "Pb", "Pb", "Pb", "Pb", "Pb"], "cell": [[5.697, 0.0, 0.0], [0.0, 5.697, 0.0], [-0.119584, -0.116984, 48.98729]], "positions": [[1.307837, 1.212701, 48.93184], [1.424232, 1.424268, 7.939774], [1.485568, 1.450613, 15.886056], [4.272732, 1.424232, 7.939932], [4.336603, 1.394824, 15.889604], [1.252272, 4.138664, 48.879255], [1.424268, 4.272768, 7.939774], [1.485842, 4.245847, 15.881727], [4.272768, 4.272732, 7.939932], [4.33609, 4.298246, 15.884949], [0.017147, -0.032315, 1.973197], [0.000102, -1e-06, 9.924816], [0.005914, -0.011845, 17.873261], [2.850978, 2.827534, 2.010146], [2.848398, 2.848499, 9.924816], [2.841887, 2.853235, 17.867964], [1.398682, 1.362747, 3.966855], [1.424232, 1.424268, 11.909858], [1.367603, 1.388183, 19.853768], [4.308445, 1.36026, 3.961386], [4.272732, 1.424232, 11.909701], [4.21579, 1.449647, 19.830673], [1.460615, 4.212564, 3.974135], [1.424268, 4.272768, 11.909858], [1.359452, 4.286566, 19.879192], [4.250059, 4.211016, 3.969505], [4.272768, 4.272732, 11.909701], [4.197821, 4.245267, 19.863449], [0.001917, -0.017212, 5.962823], [-0.000102, 1e-06, 13.894743], [2.85274, 2.826834, 5.964947], [2.848602, 2.848501, 13.894743], [2.860788, 2.741959, 21.829434], [-0.02112, 0.063411, -0.057808], [0.0, 0.0, 7.939853], [-0.117385, -0.002106, 15.884362], [2.8485, 2.8485, 7.939853], [2.727724, 2.849154, 15.887033], [0.005342, 0.126771, 3.955068], [0.0, 0.0, 11.90978], [0.141791, 0.006514, 19.857795], [2.853807, 2.977197, 3.977936], [2.8485, 2.8485, 11.90978], [2.971071, 2.858492, 19.862287], [2.849766, 0.025936, 1.982294], [2.848496, 3.5e-05, 9.924816], [2.854549, 0.000669, 17.872281], [0.012099, 2.888337, 1.983118], [4e-06, 2.848535, 9.924816], [-0.001528, 2.84779, 17.862388], [2.851342, 0.023753, 5.971103], [2.848504, -3.5e-05, 13.894743], [0.002722, 2.870298, 5.97128], [-4e-06, 2.848465, 13.894743], [0.050905, 2.870119, 21.81198], [1.140828, 1.696941, 24.012442], [1.070557, 1.687559, 32.275884], [1.030293, 1.649056, 40.627363], [4.002174, 1.148976, 23.982596], [3.934753, 1.088446, 32.467988], [3.883588, 1.045242, 40.808648], [4.329732, 1.362499, -0.016589], [1.692178, 4.537445, 23.75334], [1.670258, 4.518567, 32.087892], [1.622961, 4.480095, 40.455572], [4.543386, 3.991436, 24.002788], [4.534455, 3.919453, 32.279995], [4.49113, 3.885277, 40.62684], [4.336222, 4.290495, -0.074423], [0.155843, 5.51229, 26.026075], [0.120897, 5.467495, 34.365215], [0.059724, 5.431134, 42.725554], [2.649824, 3.031679, 26.037137], [2.60193, 2.981745, 34.368886], [2.57272, 2.928475, 42.714628], [1.663496, 1.155792, 28.09991], [1.612316, 1.125251, 36.454591], [1.592115, 1.047021, 44.788689], [4.477799, 1.643108, 27.921893], [4.427185, 1.594311, 36.252231], [4.380477, 1.565888, 44.660696], [1.179224, 4.014707, 28.310558], [1.141032, 3.976706, 36.658324], [1.044078, 3.893069, 44.931322], [3.986014, 4.497742, 28.106905], [3.955901, 4.445766, 36.455964], [3.903178, 4.41039, 44.825049], [5.542083, 0.027239, 21.816369], [5.493691, 0.138595, 30.195833], [5.447319, 0.103522, 38.54534], [5.633328, -0.152834, 46.920839], [2.999614, 2.633476, 30.191888], [2.966286, 2.589272, 38.541668], [2.741553, 2.568859, 46.846342], [0.018766, -0.006754, 23.946895], [-0.045994, -0.044994, 32.27794], [-0.092665, -0.074619, 40.631132], [2.8491, 2.852981, 23.945867], [2.802506, 2.803506, 32.27794], [2.761938, 2.766077, 40.62424], [2.864045, 2.879743, -0.089639], [-0.024498, -0.02084, 28.110842], [-0.064392, -0.062991, 36.455277], [-0.145815, -0.067256, 44.81535], [2.826909, 2.823965, 28.111925], [2.784108, 2.785509, 36.455277], [2.732838, 2.753983, 44.785371], [2.789248, 5.617514, 26.047221], [2.746598, 5.59276, 34.407478], [2.684833, 5.559783, 42.748251], [0.054258, 2.889491, 26.006098], [0.003308, 2.846264, 34.344525], [-0.040826, 2.845415, 42.712068], [3.024778, 0.09413, 21.787112], [2.855384, 0.011027, 30.1484], [2.821619, -0.021742, 38.503077], [2.577413, 0.04488, 46.891202], [5.606076, 2.764205, 30.217438], [5.564909, 2.724754, 38.56603], [5.613506, 2.997862, 46.938716]]}}, "run_times": ["r²SCAN relaxation of a strained layer in the DFT code, 4 runs (20 atoms): 26 to 115 s each on 16 vCPUs (AMD EPYC, Intel Xeon).", "r²SCAN bands and permittivity of a strained layer in the DFT code, 2 runs (20 atoms): 84 to 129 s each on 16 vCPUs (AMD EPYC, Intel Xeon).", "r²SCAN, HSE06, dielectric-dependent hybrid and spin–orbit levels of a strained layer in the DFT code, 2 runs (20 atoms): 177 to 458 s each on 16 vCPUs (Intel Xeon).", "r²SCAN relaxation of the superlattice (120 atoms): 329 s on 16 vCPUs (AMD EPYC)."]}